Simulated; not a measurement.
{"formula": "MnScO3", "space_group": "P6_3cm", "property": "dielectric response", "method": {"name": "r²SCAN+U (U = 1.7 eV on Mn) finite displacements for the vibrations and the Born charges, by forces and Berry phases, and HSE06 perturbation theory for the electronic permittivity, at 0 K, in its magnetic order and averaged over that order's domains", "program": "dft", "known_error": "In our tests of this method on magnetic insulators in which HSE06 gave a value, most of them with a U, the electronic permittivity was typically 5% from the measured one (12 crystals, whose mean errors reached 10%), and the static one typically 7% (15, many measured at room temperature, whose mean errors reached 21%)."}, "notes": ["Perturbation theory here doesn't take r²SCAN with spin, so the electronic permittivity is HSE06's, on the same structure.", "The indices and the reflectance, at normal incidence, hold well below the gap and above the vibrations, and the polarisability is by Clausius and Mossotti's relation. A single permittivity is a mean over directions, and the single index and the reflectance follow from the mean electronic permittivity. The principal indices are listed lowest first, and the birefringence is their spread.", "Tensors have x along a and y in the plane of a and b, and a Born tensor is that of the atom at its site's listed position, with a row for each direction of the field. An element's sites are numbered in the structure's order.", "The listed frequencies are harmonic, at Γ and transverse, with each degenerate set given once. Stability away from Γ wasn't calculated.", "The static permittivity is for a cell that keeps its shape, so it leaves out any part from a piezoelectric strain.", "The remaining notes are on the crystal's structure and ground state.", "In our tests on oxides, the gap in r²SCAN with a U missed measured ones by 0.5 eV on average, and was about as often too wide as too narrow.", "r²SCAN+U can choose the wrong magnetic order, or give one to a crystal that really has none."], "caution": "Some of these results are doubtful; see the notes after them.", "values": {"static_permittivity": 15.7, "electronic_permittivity": 4.79, "ionic_permittivity": 10.9, "refractive_index": 2.19, "principal_refractive_indices": [2.142, 2.142, 2.282], "birefringence": 0.14, "reflectance_below_the_gap": 0.139, "electronic_polarisability_Å3_per_formula_unit": 7.33, "static_permittivity_tensor": [[15.9, 0, 0], [0, 15.9, 0], [0, 0, 15.4]], "electronic_permittivity_tensor": [[4.59, 0, 0], [0, 4.59, 0], [0, 0, 5.21]], "born_charges_e": [{"site": "Mn", "mean": 3.53, "tensor": [[3.14, 0, -0.46], [0, 3.26, 0], [-0.16, 0, 4.19]]}, {"site": "Sc1", "mean": 3.86, "tensor": [[3.77, 0, 0], [0, 3.77, 0], [0, 0, 4.05]]}, {"site": "Sc2", "mean": 3.84, "tensor": [[3.83, -0.15, 0], [0.15, 3.83, 0], [0, 0, 3.87]]}, {"site": "O1", "mean": -2.51, "tensor": [[-2.94, 0, 0], [0, -2.94, 0], [0, 0, -1.65]]}, {"site": "O2", "mean": -2.5, "tensor": [[-3.01, 0.03, 0], [-0.03, -3.01, 0], [0, 0, -1.49]]}, {"site": "O3", "mean": -2.44, "tensor": [[-2.06, 0, -0.29], [0, -2.08, 0], [-0.22, 0, -3.2]]}, {"site": "O4", "mean": -2.43, "tensor": [[-1.94, 0, -0.23], [0, -1.96, 0], [-0.21, 0, -3.38]]}], "infrared_active_frequencies_cm-1": [147, 192, 226, 237, 261, 284, 301, 320, 344, 354, 358, 395, 406, 431, 443, 470, 480, 523, 543, 582, 604, 653, 689], "permittivity_that_each_adds": [0.0, 0.68, 0.01, 0.01, 0.54, 0.12, 0.07, 0.02, 1.17, 3.86, 0.8, 0.03, 1.57, 0.09, 0.28, 0.22, 0.86, 0.0, 0.0, 0.57, 0.01, 0.0, 0.0], "other_optical_frequencies_cm-1": [122, 146, 155, 170, 192, 196, 216, 224, 229, 272, 275, 288, 290, 299, 301, 320, 327, 353, 368, 389, 401, 403, 410, 428, 448, 474, 517, 527, 535, 544, 547, 604, 653, 710, 756], "highest_polar_longitudinal_frequency_cm-1": 789}, "structure": {"cell": {"a": 5.838, "c": 11.18}, "sites": [["Mn", "6c", 0.3331, 0, 0], ["Sc", "2a", 0, 0, 0.2247], ["Sc", "4b", "1/3", "2/3", 0.2703], ["O", "2a", 0, 0, 0.0319], ["O", "4b", "1/3", "2/3", 0.4736], ["O", "6c", 0.3017, 0, 0.832], ["O", "6c", 0.366, 0, 0.1671]], "relaxed_in": "r²SCAN+U (U = 1.7 eV on Mn)", "starting_structure": "a calculated one from the Materials Project"}, "ground_state": {"method": "r²SCAN+U", "program": "dft", "energy_above_hull_meV_per_atom": 0, "magnetic_order": "ferrimagnetic"}, "notes_on_the_results": {"notes": ["Of the 10.9 that the ions add to the mean permittivity, 3.86 comes from the vibration at 354 cm⁻¹ (kinetic energy 72% O and 19% Mn), 1.57 from that at 406 cm⁻¹ (83% O and 12% Mn) and 1.17 from that at 344 cm⁻¹ (89% O). The lowest vibration that adds 0.1 or more is at 192 cm⁻¹ (51% Sc and 43% Mn), and adds 0.68. The polar vibrations' mean frequency, weighted by what each adds and taken over inverse squares, is 340 cm⁻¹.", "The lowest optical vibration's kinetic energy is 52% Sc, 24% O and 23% Mn, and the highest one's 78% O and 22% Mn.", "Where the gap without exact exchange is narrow or closed, as it is here, HSE06's electronic permittivity can be far off.", "Whether it has a gap depends on its magnetic state, since it is a metal in at least one other that was tried.", "For comparison, the crystal was relaxed again and calculated wholly in PBEsol, with a U of 3.9 eV on Mn. Its volume there is 0.6% smaller. That gives a mean electronic permittivity of 5.97 and a static one of 16.9, with the lowest vibration at 117 cm⁻¹. That relaxation, and any run in PBEsol with phonons or Berry phases, count in this record's times, but not in its values."]}, "run_times": {"this_property": ["r²SCAN+U finite-difference Γ-point phonons with their ground state (30 atoms, 81 k-points, spin-polarised): 56 min on 16 vCPUs (AMD EPYC).", "r²SCAN+U single point with Berry-phase polarisation, 51 runs (30 atoms, 196 k-points, spin-polarised): 4.1 to 12 min each on 16 vCPUs (AMD EPYC), summing to 5.9 h.", "HSE06 single point (30 atoms, 32 k-points, spin-polarised): 7.1 min on 16 vCPUs (AMD EPYC).", "HSE06 DFPT permittivity and Born charges with their ground state (30 atoms, 32 k-points, spin-polarised): 66 min on 32 vCPUs (AMD EPYC).", "PBEsol+U single point, 2 runs (30 atoms, 32 k-points, spin-polarised): 36 to 37 s each on 4 vCPUs (AMD EPYC).", "PBEsol+U single point (30 atoms, 120 k-points, spin-polarised): 34 s on 16 vCPUs (AMD EPYC).", "PBEsol+U search for the lowest filling of the orbitals (30 atoms, 12 k-points, spin-polarised, light settings): 52 s on 4 vCPUs (AMD EPYC).", "PBEsol+U relaxation (30 atoms, 32 k-points, spin-polarised, 5 steps): 22 s on 16 vCPUs (AMD EPYC).", "PBEsol+U single point with band energies, 2 runs (30 atoms, 120 k-points, spin-polarised): 27 s (bands at 4 k-points) and 52 s (bands at 56 k-points) on 16 vCPUs (AMD EPYC).", "PBEsol+U DFPT Γ-point phonons, permittivity and Born charges with their ground state (30 atoms, 81 k-points, 160-point k-mesh for the field's response in a reduced basis, spin-polarised): 76 min on 32 vCPUs (AMD EPYC).", "Together these used 188 vCPU-hours."]}}